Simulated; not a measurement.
{"formula": "Cu3ZnFe4O12", "space_group": "Im-3", "property": "band gap", "method": {"name": "HSE06, without phonons or spin–orbit coupling", "program": "dft", "known_error": "In our tests HSE06 left no gap in two magnets that are measured to have one of about 1 eV or more."}, "notes": ["The calculation keeps the crystal's symmetry, so it could miss a gap that needs orbitals or charges to order, or atoms to pair.", "The remaining notes are on the crystal's structure and ground state.", "r²SCAN binds monovalent Cu in oxides too weakly against divalent Cu and the metal, by about 0.1 eV for each Cu atom in our test against measurement. So it makes Cu₂O unstable against CuO and Cu, though the real one is stable.", "r²SCAN+U can choose the wrong magnetic order, or give one to a crystal that really has none."], "caution": "Some of these results are doubtful; see the notes after them.", "structure": {"cell": {"a": 7.306}, "sites": [["Cu", "6b", 0, 0.5, 0.5], ["Zn", "2a", 0, 0, 0], ["Fe", "8c", 0.25, 0.25, 0.25], ["O", "24g", 0, 0.1677, 0.3116]], "relaxed_in": "r²SCAN+U (U = 2.5 eV on Fe)", "starting_structure": "a calculated one from the Alexandria database"}, "values": {"band_gap_eV": 0.0, "sizes_of_the_largest_moments_within_atomic_spheres_μB": {"Fe": 3.87}}, "ground_state": {"method": "r²SCAN+U", "program": "dft", "energy_above_hull_meV_per_atom": 132, "band_gap_eV": 0.0, "magnetic_order": "antiferromagnetic"}, "notes_on_the_results": {"notes": ["Those differ slightly, which adds to the error of any difference between the runs, and can by itself fail a check.", "The remaining notes are on the crystal's structure and ground state.", "In its magnetic order, a distortion strains the crystal by up to 0.8% and shifts atoms by up to 0.01 Å, which is averaged out in the structure that is given.", "The crystal comes out as a metal with its U, which suits insulators: a U favours moments, and an order of charges or orbitals that would open a gap can be missed."]}, "run_times": {"this_property": ["HSE06 single point with band energies (20 atoms, 96 k-points, bands at 5 k-points, spin-polarised): 11 min on 16 vCPUs (Intel Xeon).", "PBEsol+U single point, 2 runs (20 atoms, 16 k-points, spin-polarised): 13 to 15 s each on 4 vCPUs (Intel Xeon).", "PBEsol+U search for the lowest filling of the orbitals (20 atoms, 16 k-points, spin-polarised, light settings): 17 s on 4 vCPUs (Intel Xeon).", "HSE06 single point with band energies (20 atoms, 96 k-points, bands at 6 k-points, spin-polarised): 3.0 min on 16 vCPUs (Intel Xeon).", "Together these used 3.9 vCPU-hours."]}}